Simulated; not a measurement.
{"formula": "InAsF6", "space_group": "R-3", "property": "Seebeck coefficient against doping and temperature", "of": {"carriers": "electrons"}, "method": {"name": "Boltzmann equation at a constant relaxation time, on HSE06's bands with spin–orbit coupling, as our own script fitted them to its levels and r²SCAN's", "program": "The DFT code and BoltzTraP2 26.3.1", "known_error": "In our only tests with gaps over 1 eV in r²SCAN, on three oxides and TiCoSb, whose gaps reach 2.2 eV, it fell short of all 14 measured coefficients, typically by a third."}, "notes": ["BoltzTraP2 interpolated the bands from 391 k-points that symmetry leaves distinct, and misses further points near the edges by about 1 meV.", "Each mass is that of one parabolic band with as many electrons and the same conductivity or Seebeck coefficient.", "The values without an axis are for grains of all orientations side by side.", "While one sign of carrier conducts, the coefficient depends on how the relaxation time changes with energy, and not on its length. The second set of values has scattering in proportion to the density of states, which in doped crystals missed measurements by more, nearly always falling short, and sometimes had the wrong sign.", "The highest power factor is sought among the dopings of 10¹⁷ to 10²¹ per cm³ that give the coefficient the carriers' own sign, and leave the Fermi level within 0.5 eV of the gap.", "Doping only moves the Fermi level in the static crystal's bands, which is crude at 10²¹ per cm³. Phonon drag and polarons are left out, and whether the crystal can be so doped or so heated isn't calculated.", "The remaining notes are on the crystal's structure and ground state.", "The gap of a halide in r²SCAN is typically 25 to 35% too narrow, by our tests."], "structure": {"cell": {"a": 7.447, "c": 7.561}, "sites": [["In", "3a", 0, 0, 0], ["As", "3b", 0, 0, 0.5], ["F", "18f", 0.0593, 0.2128, 0.6344]], "relaxed_in": "r²SCAN", "starting_structure": "a calculated one from the Materials Project"}, "values": {"net_doping_per_cm3": [1e+18, 1e+19, 1e+20, 1e+21], "seebeck_coefficient_microvolt_per_K": {"300 K": [-556, -360, -174, -51], "600 K": [-649, -451, -258, -97], "900 K": [-704, -505, -310, -133]}, "seebeck_coefficient_with_scattering_by_density_of_states_microvolt_per_K": {"300 K": [-504, -308, -131, -23], "600 K": [-593, -396, -204, -49], "900 K": [-644, -446, -250, -76]}, "seebeck_coefficient_by_axis_microvolt_per_K": {"a": {"300 K": [-557, -360, -175, -52], "600 K": [-651, -453, -260, -100], "900 K": [-707, -509, -313, -138]}, "c": {"300 K": [-555, -358, -172, -47], "600 K": [-643, -445, -251, -86], "900 K": [-692, -494, -298, -117]}}, "conductivity_over_relaxation_time_1e18_per_ohm_m_s": {"300 K": [0.036, 0.36, 3.6, 31], "600 K": [0.034, 0.34, 3.4, 30], "900 K": [0.031, 0.31, 3.1, 27]}, "conductivity_over_relaxation_time_by_axis_1e18_per_ohm_m_s": {"a": {"300 K": [0.041, 0.41, 4.1, 36], "600 K": [0.039, 0.39, 3.8, 35], "900 K": [0.036, 0.36, 3.6, 32]}, "c": {"300 K": [0.027, 0.27, 2.6, 21], "600 K": [0.024, 0.24, 2.4, 20], "900 K": [0.021, 0.21, 2.1, 17]}}, "fermi_level_above_the_conduction_band_bottom_eV": {"300 K": [-0.1, -0.04, 0.03, 0.2], "600 K": [-0.26, -0.14, -0.01, 0.19], "900 K": [-0.44, -0.27, -0.08, 0.16]}, "conductivity_mass_in_electron_masses": {"300 K": [0.77, 0.77, 0.79, 0.9], "600 K": [0.83, 0.83, 0.84, 0.95], "900 K": [0.9, 0.91, 0.92, 1.0]}, "seebeck_mass_in_electron_masses": {"300 K": [1.6, 1.6, 1.6, 1.7], "600 K": [1.7, 1.7, 1.7, 1.7], "900 K": [1.7, 1.7, 1.7, 1.7]}, "highest_power_factor_over_relaxation_time_1e10_W_per_m_K2_s": {"300 K": 11, "600 K": 30, "900 K": 49}, "doping_at_that_power_factor_per_cm3": {"300 K": 2e+20, "600 K": 5e+20, "900 K": 7e+20}, "seebeck_coefficient_at_that_power_factor_microvolt_per_K": {"300 K": -129, "600 K": -140, "900 K": -154}, "gap_of_these_bands_eV": 4.77}, "ground_state": {"method": "r²SCAN", "program": "dft", "energy_above_hull_meV_per_atom": 279, "magnetic_order": "none"}, "notes_on_the_results": {"notes": ["The bands are r²SCAN's, corrected by a fit to HSE06's own levels at 50 k-points. Near the edges the fit misses a point that is left out of it by about 1 meV, on average.", "The bands have a gap of 4.77 eV, against a gap of 4.01 eV in r²SCAN with spin–orbit coupling.", "Within 0.3 eV of their bottom, the conduction bands have minima at the zone-boundary point k = (0.5, 0, 0.5) (3 valleys). Here k is in the reciprocal axes of the conventional cell. Valleys with a barrier of under 15 meV between them count as one."]}, "run_times": {"this_property": ["r²SCAN+SOC single point with band energies, 5 runs (8 atoms, 81 k-points): from 6 s (bands at 19 k-points) to 18 s (bands at 148 k-points) on 16 vCPUs (AMD EPYC), summing to 51 s.", "r²SCAN+SOC single point with band energies (8 atoms, 81 k-points, bands at 12 k-points): 11 s on 4 vCPUs (AMD EPYC).", "Gaussian-process model of a hybrid's correction to the bands, 3 runs: 1 to 2 s each on 4 vCPUs (AMD EPYC), summing to 4 s.", "HSE06+SOC single point with band energies, 2 runs (8 atoms, 54 k-points, light settings): 56 s (bands at 21 k-points) and 65 s (bands at 17 k-points) on 16 vCPUs (AMD EPYC).", "BoltzTraP2, band interpolation and Boltzmann transport (8 atoms, 2 bands, 391 irreducible k-points): 5 s on 4 vCPUs (AMD EPYC).", "BoltzTraP2, band interpolation and search for valleys (8 atoms, 2 bands, 391 irreducible k-points): 4 s on 4 vCPUs (AMD EPYC).", "Together these used 47 vCPU-minutes."]}}